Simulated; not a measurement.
{"formula": "AgCrSe2", "space_group": "R3m", "property": "effective masses", "method": {"name": "r²SCAN without spin–orbit coupling or phonons, as the bare bands' conductivity masses, averaged over each edge's carriers at 300 K", "program": "The DFT code and BoltzTraP2 26.3.1", "known_error": "We have no test on magnets, whose masses depend strongly on the functional."}, "notes": ["A carrier's mass is the harmonic mean over directions.", "The distance to the next band is the least at one k-point, among the states within 0.1 eV of the edge.", "A density-of-states mass is that of one band with both spins which would hold as many carriers.", "Spin–orbit coupling splits a degenerate valence top, and can make the holes' density-of-states mass lighter.", "The moments are held in their order, which a real crystal may have lost at 300 K. Another order, even of nearly the same energy, can halve or double a heavy mass.", "Coordinates of k are in the reciprocal axes of the conventional cell.", "The remaining notes are on the crystal's structure and ground state.", "A crystal with this formula and space group has been made, but this one began from another, predicted structure, and needn't have the same arrangement of atoms.", "r²SCAN can choose the wrong magnetic order, or give one to a crystal that really has none."], "caution": "Some of these results are doubtful; see the notes after them.", "values": {"electron_mass_mₑ": 0.32, "electron_masses_by_direction_mₑ": {"in the ab plane": 0.3, "along c": 0.35}, "electron_density_of_states_mass_mₑ": 0.65, "effective_density_of_conduction_states_at_300_K_per_cm3": 1.3e+19, "conduction_bottom_at": "near k = (0, 0.27, 1.03)", "distance_to_the_next_conduction_band_of_its_spin_eV": 1.58, "distance_to_the_conduction_bottom_of_the_other_spin_eV": 1.02, "hole_mass_mₑ": 2.0, "hole_masses_by_direction_mₑ": {"in the ab plane": 1.5, "along c": 4.2}, "hole_density_of_states_mass_mₑ": 3.4, "effective_density_of_valence_states_at_300_K_per_cm3": 1.6e+20, "valence_top_at": "zone-boundary point k = (0, 0, 1.5)", "distance_to_the_next_valence_band_of_its_spin_eV": 0.0, "distance_to_the_valence_top_of_the_other_spin_eV": 0.11}, "structure": {"cell": {"a": 3.708, "c": 20.173}, "sites": [["Ag", "3a", 0, 0, 0], ["Cr", "3a", 0, 0, 0.1649], ["Se", "3a", 0, 0, 0.5681], ["Se", "3a", 0, 0, 0.7625]], "relaxed_in": "r²SCAN", "starting_structure": "a calculated one from the Alexandria database"}, "ground_state": {"method": "r²SCAN", "program": "dft", "energy_above_hull_meV_per_atom": 44, "magnetic_order": "ferromagnetic"}, "notes_on_the_results": {"notes": ["Two bands of one spin meet at the valence top.", "The real crystal may be a metal, without these band edges.", "The remaining notes are on the crystal's structure and ground state.", "The crystal lies 44 meV per atom above another structure of this formula, a measured one (COD 9012117) in space group R3m too but with its atoms arranged differently.", "Without a U, the gap in r²SCAN of a compound with moments on an open d shell can be several times too narrow."]}, "run_times": {"this_property": ["r²SCAN single point with band energies, 5 runs (4 atoms, 512 k-points, spin-polarised): from 16 s (bands at 45 k-points) to 38 s (bands at 297 k-points) on 4 vCPUs (AMD EPYC), summing to 2.1 min.", "r²SCAN single point with band energies, 2 runs (4 atoms, 512 k-points, bands at 320 k-points, spin-polarised): 15 s each on 16 vCPUs (AMD EPYC).", "BoltzTraP2, band interpolation and Boltzmann transport (4 atoms, 5 bands, 635 irreducible k-points): 40 s on 4 vCPUs (Intel Xeon).", "Together these used 19 vCPU-minutes."]}}